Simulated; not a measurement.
{"formula": "TlAmTe2", "space_group": "R-3m", "property": "electric field gradients and quadrupole couplings", "method": {"name": "r²SCAN+rVV10", "program": "dft", "known_error": "In our tests on 74 crystals, none a known magnet or with a U, 83 quadrupole couplings lay typically 10% from the measured ones, but small ones can be far off, and in four salts with nearly degenerate d orbitals Fe's Mössbauer splittings were mostly 1.6 to 3 times too large."}, "notes": ["The gradients are for atoms at rest. Vzz is the tensor's principal value of largest size.", "Spin–orbit coupling is left out, which can move the gradients at and beside Tl, Am and Te. In our tests it moved some heavy elements' by next to nothing, and Bi's in Bi₂Se₃ by over half.", "We haven't compared a gradient at Tl with measurement, so the known error doesn't cover it.", "The gradients are those of the magnetic state, whose order, uneven filling of the orbitals or slight distortion can give a site a gradient or an asymmetry that the structure's symmetry forbids. Where it makes a site's atoms differ, the largest is given.", "The remaining notes are on the crystal's structure and ground state.", "Nearly all the compounds of Am from which the hull is built are copies of like elements' compounds, so a missing competing phase is likelier than usual.", "A partly filled 5f shell has several states in r²SCAN, and a calculation can end in one that is up to 0.1 eV per atom above the lowest, with another gap and another ranking of the magnetic orders. In our tests, r²SCAN's volumes for metals with moments on americium ran from 4 to 15% too large. In our tests against measurement, r²SCAN bound trivalent americium too weakly, by about 0.8 eV for each Am atom, and tetravalent by 0.4. So it can make americium divalent where it really isn't.", "The ground state's moments on americium are the spins alone, without the orbital moments that spin–orbit coupling brings. In trivalent americium, the usual kind, the orbital moment cancels the spin, so americium may really have no moment.", "DFT can miss strong correlation in the 5f bands of americium, so the real states at the Fermi level may be quite different.", "r²SCAN+rVV10 can give a metal moments that are too large, or that the real one lacks, and can choose the wrong order."], "caution": "Some of these results are doubtful; see the notes after them.", "structure": {"cell": {"a": 4.528, "c": 23.761}, "sites": [["Tl", "3a", 0, 0, 0], ["Am", "3b", 0, 0, 0.5], ["Te", "6c", 0, 0, 0.24]], "relaxed_in": "r²SCAN+rVV10", "starting_structure": "a guess, made by putting other elements into another crystal's structure, with its cell estimated from like compounds, by learned potentials and a fit to DFT's volumes"}, "values": {"sites": {"Tl": {"Vzz_1e21_V_per_m2": -2.53, "asymmetry": 0.0}, "Am": {"Vzz_1e21_V_per_m2": null}, "Te": {"Vzz_1e21_V_per_m2": 8.27, "asymmetry": 0.0, "Vzz_axis": "along c"}}}, "ground_state": {"method": "r²SCAN+rVV10", "program": "dft", "energy_above_hull_meV_per_atom": 12, "magnetic_order": "antiferromagnetic"}, "notes_on_the_results": {"notes": ["In 10²¹ V/m², Vzz comes out as +4.36 (asymmetry 0.00) at Am. That isn't given as a value, since the f shell may be partly filled, and this calculation can't be relied on for which of its orbitals are filled.", "By Löwdin's projections, Te's p orbital along the axis of Vzz holds 1.41 electrons, and the two across it 1.47 each on average. These counts move charge from anions to cations, so they compare only between sites with like neighbours, and to about 0.03 electron. In our tests an imbalance of under 0.2 electron followed the gradient poorly.", "At Tl, a coarser mesh of k-points may change the gradient by up to a quarter, or by 0.04 × 10²¹ V/m² where it is small."]}, "run_times": {"this_property": ["r²SCAN+rVV10 single point with electric field gradients, 2 runs (8 atoms, spin-polarised): 79 s (784 k-points) and 93 s (1,600 k-points) on 16 vCPUs (Intel Xeon).", "r²SCAN+rVV10 single point (8 atoms, 968 k-points, spin-polarised): 99 s on 16 vCPUs (Intel Xeon).", "Together these used 72 vCPU-minutes."]}}